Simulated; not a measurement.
{"formula": "CaNiFeO(PO4)2", "space_group": "Pnma", "property": "magnetic ground state among collinear orders", "method": {"name": "r²SCAN+U (U = 2.4 eV on Ni and 2.5 eV on Fe)", "program": "dft", "known_error": "On oxides and halides with a U in our tests, it told rightly whether a magnet has a net moment or is an antiferromagnet in 158 of 184, missed measured ordered moments by 0.3 μB on average, and gave an order to 10 of 11 that really have none. Its competing phases and elements may have used any of our builds. Put on one zero, their energies agreed within 0.13 meV per atom in nine of ten, but about one magnetic run in fifty ended in another state."}, "notes": ["The moments are spins alone, and a site's is that within a sphere whose radius is about 0.4 of its atom's shortest bond.", "A label such as O1 counts that element's sites, in the structure's order.", "In our tests on oxides, the gap in r²SCAN with a U missed measured ones by 0.5 eV on average, and was about as often too wide as too narrow."], "caution": "Some of these results are doubtful; see the notes after them.", "values": {"magnetic_order": "ferrimagnetic", "kind_of_order_is_decided_in_this_method": false, "net_moment_μB_per_formula_unit": 4.0, "magnetisation_T": 0.28, "site_moments_μB": {"Ni": [1.63, -1.71], "Fe": 3.38, "O1": 0.08, "O2": -0.04, "O7": 0.06}, "list_of_orders": [{"order": "spins opposed in none of the Ni–Ni pairs at 3.20 Å, all of the Fe–Fe pairs at 5.13 Å and half of the Fe–Ni pairs at 5.69 Å", "energy_meV_per_magnetic_atom": -2.3}, {"order": "parallel spins", "energy_meV_per_magnetic_atom": 0}, {"order": "spins opposed in none of the Ni–Ni pairs at 3.20 Å, none of the Fe–Fe pairs at 5.13 Å and all of the Fe–Ni pairs at 5.69 Å", "energy_meV_per_magnetic_atom": 0.6}, {"order": "spins opposed in all of the Ni–Ni pairs at 3.20 Å, all of the Fe–Fe pairs at 5.13 Å and half of the Fe–Ni pairs at 5.69 Å", "energy_meV_per_magnetic_atom": 24}, {"order": "the ground state's order (spins opposed in all of the Ni–Ni pairs at 3.20 Å, none of the Fe–Fe pairs at 5.13 Å and half of the Fe–Ni pairs at 5.69 Å)", "energy_meV_per_magnetic_atom": 66}, {"order": "Fe opposed to Ni (spins opposed in none of the Ni–Ni pairs at 3.20 Å, none of the Fe–Fe pairs at 5.13 Å and all of the Fe–Ni pairs at 5.69 Å)", "energy_meV_per_magnetic_atom": 100}]}, "structure": {"cell": {"a": 13.875, "b": 6.52, "c": 7.273}, "sites": [["Ca", "4c", 0.2141, 0.25, 0.1205], ["Ni", "4a", 0, 0, 0], ["Fe", "4c", 0.1172, 0.25, 0.6572], ["P", "4c", 0.3055, 0.25, 0.6078], ["P", "4c", 0.4356, 0.25, 0.1438], ["O", "4c", 0.0026, 0.25, 0.5211], ["O", "4c", 0.0575, 0.25, 0.8687], ["O", "4c", 0.2221, 0.25, 0.4622], ["O", "4c", 0.2445, 0.25, 0.7878], ["O", "4c", 0.496, 0.25, 0.3218], ["O", "8d", 0.1343, 0.5563, 0.0953], ["O", "8d", 0.1331, 0.5643, 0.6409]], "relaxed_in": "r²SCAN+U (U = 2.4 eV on Ni and 2.5 eV on Fe)", "starting_structure": "a calculated one from the Materials Project"}, "ground_state": {"method": "r²SCAN+U", "program": "dft", "energy_above_hull_meV_per_atom": 45}, "notes_on_the_results": {"notes": ["By their coarse meshes of k-points, the list's energies can be several meV off.", "The magnetic order is undecided, since the runs disagree on how the lowest states rank. One of them has a net moment of 3.0 μB per formula unit, and the values are for another. Spins are opposed in all of the Ni–Ni pairs at 3.26 Å and in half of the Fe–Ni pairs at 3.39 Å.", "This is the lowest state found from 33 collinear starts. The list's distances and energies, per Ni or Fe atom, are from rougher runs with fewer k-points, on the structure relaxed from parallel spins. With the two compared states relaxed and with the full k-points, this state lies 6.9 meV per Ni or Fe atom below parallel spins. The order that is lowest in the list ends 4.6 meV per Ni or Fe atom above this one. The list leaves out further states, from +12.2 up. In the list, the states at +66 and +100 are metals.", "In its magnetic order, a distortion shifts atoms by up to 0.03 Å, which is averaged out in the structure that is given. Before that averaging, half of Ni has 6 O (2 at 2.02, 2 at 2.03 and 2 at 2.07 Å) and half has 6 O (2 at 2.02, 2 at 2.07 and 2 at 2.09 Å).", "The electrons with a U may settle in several states, and this is the lowest that a search found in this cell."]}}